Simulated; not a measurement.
{"formula": "CaLa2Cu2O6", "space_group": "I4/mmm", "property": "dielectric response", "method": {"name": "r²SCAN finite displacements for the vibrations and the Born charges, by forces and Berry phases, and HSE06 perturbation theory for the electronic permittivity, at 0 K, in its magnetic order and averaged over that order's domains", "program": "dft", "known_error": "In our tests of this method on magnetic insulators in which HSE06 gave a value, most of them with a U, the electronic permittivity was typically 5% from the measured one (12 crystals, whose mean errors reached 10%), and the static one typically 7% (15, many measured at room temperature, whose mean errors reached 21%)."}, "notes": ["Perturbation theory here doesn't take r²SCAN with spin, so the electronic permittivity is HSE06's, on the same structure.", "The indices and the reflectance, at normal incidence, hold well below the gap and above the vibrations, and the polarisability is by Clausius and Mossotti's relation. A single permittivity is a mean over directions, and the single index and the reflectance follow from the mean electronic permittivity. The principal indices are listed lowest first, and the birefringence is their spread.", "Tensors have x along a and y in the plane of a and b, and a Born tensor is that of the atom at its site's listed position, with a row for each direction of the field. An element's sites are numbered in the structure's order.", "The listed frequencies are harmonic, at Γ and transverse, with each degenerate set given once. Stability away from Γ wasn't calculated.", "The remaining notes are on the crystal's structure and ground state.", "r²SCAN can choose the wrong magnetic order, or give one to a crystal that really has none."], "caution": "Some of these results are doubtful; see the notes after them.", "structure": {"cell": {"a": 3.81, "c": 19.348}, "sites": [["Ca", "2a", 0, 0, 0], ["La", "4e", 0, 0, 0.1748], ["Cu", "4e", 0, 0, 0.4195], ["O", "4e", 0, 0, 0.2952], ["O", "8g", 0, 0.5, 0.0819]], "relaxed_in": "r²SCAN", "starting_structure": "a calculated one from the Open Quantum Materials Database"}, "values": {"static_permittivity": 37.7, "electronic_permittivity": 4.83, "ionic_permittivity": 32.8, "refractive_index": 2.2, "principal_refractive_indices": [2.111, 2.241, 2.241], "birefringence": 0.13, "reflectance_below_the_gap": 0.14, "electronic_polarisability_Å3_per_formula_unit": 18.8, "static_permittivity_tensor": [[47.0, 0, 0], [0, 47.0, 0], [0, 0, 19.0]], "electronic_permittivity_tensor": [[5.02, 0, 0], [0, 5.02, 0], [0, 0, 4.46]], "born_charges_e": [{"site": "Ca", "mean": 2.59, "tensor": [[2.37, 0, 0], [0, 2.37, 0], [0, 0, 3.04]]}, {"site": "La", "mean": 4.07, "tensor": [[3.8, 0, 0], [0, 3.8, 0], [0, 0, 4.63]]}, {"site": "Cu", "mean": 1.83, "tensor": [[2.27, 0, 0], [0, 2.27, 0], [0, 0, 0.96]]}, {"site": "O1", "mean": -2.72, "tensor": [[-2.43, 0, 0], [0, -2.43, 0], [0, 0, -3.3]]}, {"site": "O2", "mean": -2.24, "tensor": [[-2.86, 0, 0], [0, -1.96, 0], [0, 0, -1.91]]}], "infrared_active_frequencies_cm-1": [90, 125, 142, 207, 251, 278, 347, 511, 651], "permittivity_that_each_adds": [23.6, 1.56, 0.23, 0.91, 4.39, 0.05, 1.42, 0.18, 0.51], "other_optical_frequencies_cm-1": [59, 127, 137, 197, 201, 225, 277, 354, 400, 433, 648], "highest_polar_longitudinal_frequency_cm-1": 716}, "ground_state": {"method": "r²SCAN", "program": "dft", "energy_above_hull_meV_per_atom": 9, "magnetic_order": "antiferromagnetic"}, "notes_on_the_results": {"notes": ["Of the 32.8 that the ions add to the mean permittivity, 23.6 comes from the vibration at 90 cm⁻¹ (kinetic energy 61% O and 30% La) and 4.39 from that at 251 cm⁻¹ (69% O and 24% Ca). The polar vibrations' mean frequency, weighted by what each adds and taken over inverse squares, is 102 cm⁻¹.", "The lowest optical vibration's kinetic energy is 84% La, and the highest one's 86% O and 14% Cu.", "Where the gap without exact exchange is narrow or closed, as it is here, HSE06's electronic permittivity can be far off.", "Whether it has a gap depends on its magnetic state, since it is a metal in at least one other that was tried.", "The structure's symmetry forbids piezoelectricity.", "For comparison, the crystal was relaxed again and calculated wholly in PBEsol, with a U of 7 eV on Cu. Its volume there is 1.2% smaller. That gives a mean electronic permittivity of 6.94 and a static one of 65.9, with the lowest vibration at 49 cm⁻¹. That relaxation, and any run in PBEsol with phonons or Berry phases, count in this record's times, but not in its values.", "The remaining notes are on the crystal's structure and ground state.", "Without a U, the gap in r²SCAN of a compound with moments on an open d shell can be several times too narrow."]}, "run_times": {"this_property": ["r²SCAN finite-difference Γ-point phonons with their ground state, 2 runs (22 atoms, spin-polarised): 16 min (120 k-points) and 31 min (336 k-points) on 16 vCPUs (AMD EPYC).", "r²SCAN single point with Berry-phase polarisation, 15 runs (22 atoms, 7×7×7 k-mesh, spin-polarised): 2.3 to 14 min each on 16 vCPUs, summing to 82 min.", "HSE06 single point (22 atoms, 32 k-points, spin-polarised): 40 s on 16 vCPUs (AMD EPYC).", "HSE06 DFPT permittivity and Born charges with their ground state (22 atoms, 32 k-points, spin-polarised): 20 min on 32 vCPUs (AMD EPYC).", "PBEsol+U single point, 4 runs (22 atoms, spin-polarised): from 9 s (24 k-points, light settings) to 15 s (36 k-points) on 4 vCPUs (AMD EPYC), summing to 44 s.", "PBEsol+U single point (22 atoms, 144 k-points, spin-polarised): 11 s on 16 vCPUs (AMD EPYC).", "PBEsol+U search for the lowest filling of the orbitals, 2 runs (22 atoms, 15 k-points, spin-polarised, light settings): 7 s each on 4 vCPUs (AMD EPYC).", "PBEsol+U relaxation (22 atoms, 36 k-points, spin-polarised, 6 steps): 15 s on 16 vCPUs (AMD EPYC).", "PBEsol+U single point with band energies, 2 runs (22 atoms, 144 k-points, spin-polarised): 16 s (bands at 36 k-points) and 19 s (bands at 62 k-points) on 16 vCPUs (AMD EPYC).", "PBEsol+U DFPT Γ-point phonons, permittivity and Born charges with their ground state (22 atoms, 120 k-points, 640-point k-mesh for the field's response in a reduced basis, spin-polarised): 41 min on 32 vCPUs (AMD EPYC).", "Together these used 68 vCPU-hours."]}}